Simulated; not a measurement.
{"formula": "Sr3NiTa2O9", "space_group": "P-3m1", "property": "electronic permittivity and Born charges", "method": {"name": "HSE06 perturbation theory, with the ions held, on the structure from r²SCAN+U (U = 2.4 eV on Ni), in its magnetic order and averaged over that order's domains", "program": "dft", "known_error": "In our tests of HSE06 on 15 magnetic insulators, beside four in which it gave no value or didn't finish, the electronic permittivity was typically 6% from the measured one, and no crystal's mean error was much over 10%, except in two compounds of Eu, whose values were 20 and 51% too high."}, "notes": ["The indices and the reflectance, at normal incidence, hold well below the gap and above the vibrations, and the polarisability is by Clausius and Mossotti's relation. A single permittivity is a mean over directions, and the single index and the reflectance follow from the mean electronic permittivity. The principal indices are listed lowest first, and the birefringence is their spread.", "Tensors have x along a and y in the plane of a and b, and a Born tensor is that of the atom at its site's listed position, with a row for each direction of the field. An element's sites are numbered in the structure's order.", "The structure's stability wasn't tested in HSE06.", "The values leave out spin–orbit coupling.", "The remaining notes are on the crystal's structure and ground state.", "In our tests on oxides of divalent Mn or Ni, the gap in r²SCAN with a U was mostly too narrow, by up to 1.8 eV.", "r²SCAN+U can choose the wrong magnetic order, or give one to a crystal that really has none."], "caution": "Some of these results are doubtful; see the notes after them.", "values": {"electronic_permittivity": 4.11, "refractive_index": 2.03, "principal_refractive_indices": [2.019, 2.032, 2.032], "birefringence": 0.013, "reflectance_below_the_gap": 0.115, "electronic_polarisability_Å3_per_formula_unit": 23.3, "electronic_permittivity_tensor": [[4.13, 0, 0], [0, 4.13, 0], [0, 0, 4.08]], "born_charges_e": [{"site": "Sr1", "mean": 2.56, "tensor": [[2.73, 0, 0], [0, 2.73, 0], [0, 0, 2.23]]}, {"site": "Sr2", "mean": 2.59, "tensor": [[2.51, 0, 0], [0, 2.51, 0], [0, 0, 2.76]]}, {"site": "Ni", "mean": 2.39, "tensor": [[2.37, 0, 0], [0, 2.37, 0], [0, 0, 2.44]]}, {"site": "Ta", "mean": 6.55, "tensor": [[6.67, 0, 0], [0, 6.67, 0], [0, 0, 6.32]]}, {"site": "O1", "mean": -2.84, "tensor": [[-1.75, 0, 0], [0, -3.93, -1.69], [0, -1.5, -2.85]]}, {"site": "O2", "mean": -2.45, "tensor": [[-2.86, 0.64, -0.81], [0.64, -2.12, 0.47], [-0.84, 0.48, -2.38]]}]}, "structure": {"cell": {"a": 5.644, "c": 6.951}, "sites": [["Sr", "1a", 0, 0, 0], ["Sr", "2d", "1/3", "2/3", 0.3403], ["Ni", "1b", 0, 0, 0.5], ["Ta", "2d", "1/3", "2/3", 0.8214], ["O", "3e", 0.5, 0, 0], ["O", "6i", 0.169, 0.831, 0.6722]], "relaxed_in": "r²SCAN+U (U = 2.4 eV on Ni)", "starting_structure": "a calculated one, made by putting other elements into a structure from the Materials Project or the Crystallography Open Database and relaxing it with the learned potential PET-OMat"}, "ground_state": {"method": "r²SCAN+U", "program": "dft", "energy_above_hull_meV_per_atom": 0, "magnetic_order": "antiferromagnetic"}, "notes_on_the_results": {"notes": ["Those differ slightly, which adds to the error of any difference between the runs, and can by itself fail a check.", "The field's k-mesh was a little too coarse. So HSE06's response is corrected by half of the change that PBEsol+U shows from that mesh to a converged one, since HSE06's electronic permittivity changed by about that share in our tests. Uncorrected, the mean electronic permittivity is 4.07."]}, "run_times": {"this_property": ["HSE06 single point (30 atoms, 8 k-points, spin-polarised): 34 s on 16 vCPUs (Intel Xeon).", "HSE06 DFPT permittivity and Born charges with their ground state (30 atoms, 8 k-points, spin-polarised): 19 min on 32 vCPUs (Intel Xeon).", "PBEsol+U single point (30 atoms, 24 k-points, spin-polarised): 31 s on 4 vCPUs (AMD EPYC).", "PBEsol+U single point (30 atoms, 96 k-points, spin-polarised): 30 s on 16 vCPUs (Intel Xeon).", "PBEsol+U single point with band energies, 2 runs (30 atoms, 96 k-points, spin-polarised): 41 s (bands at 16 k-points) and 57 s (bands at 68 k-points) on 16 vCPUs (Intel Xeon).", "PBEsol+U DFPT permittivity and Born charges with their ground state (30 atoms, 8 k-points, spin-polarised): 3.5 min on 16 vCPUs (Intel Xeon).", "PBEsol+U DFPT permittivity and Born charges with their ground state (30 atoms, 24 k-points, further k-points of its own for the field's response, spin-polarised): 3.4 min on 16 vCPUs (Intel Xeon).", "Together these used 12 vCPU-hours."]}}